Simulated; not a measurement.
{"formula": "NiPdZnAl", "space_group": "P4mm", "property": "orbital make-up of the electronic states", "method": {"name": "r²SCAN, with Löwdin's projections of the states", "program": "our DFT code", "known_error": "In our tests on 61 crystals, our DFT code and VASP agreed within 0.05 eV on a centre and 1 point on a share nine times in ten, but another choice of orbitals often changes a share by 10 to 60% of itself, and typically moves a centre by 0.1 eV, or by 0.3 for an early metal's d and 0.7 for a metal's p."}, "notes": ["Our DFT code projects the states on free atoms' orbitals, made orthogonal by Löwdin's method, and our own script averages over energy, so counts and shares are approximate.", "A shell's centre is the mean energy of the middle 80% of its filled states, over all its element's atoms, and its marks are the means around their 10% and 90% points. Its count includes its share of the bonds, so a formally empty shell has one too.", "In our tests against measurement (in arXiv:1505.05245 and arXiv:2007.11150), r²SCAN put the d states of Zn and Cd 1.6 to 3.2 eV too high.", "Energies are from the Fermi level, and states are counted down to −12 eV, or −17 for Zn 3d and Al 3p. A shell may have gaps between its marks, so its centre is a mean and needn't be a level. Weight in a distant band can pull a mark far out, and the centre too.", "Densities of states are of both spins, and are converged to about 5%, except beside narrow peaks and in dips. Those at the Fermi level are averaged over about 0.1 eV, so beside a steep edge they take in its tail.", "The rest of the states lies in shells that aren't named, such as most elements' outer s, or in no orbital, as between the atoms. Most metals' empty p shells aren't projected on, so their neighbours' counts and shares take in part of that weight."], "values": {"filled_shells": {"Ni 3d": {"electrons_per_atom": 9.0, "centre_eV": -2.08, "lower_mark_eV": -3.6, "upper_mark_eV": -1.0}, "Pd 4d": {"electrons_per_atom": 9.4, "centre_eV": -3.81, "lower_mark_eV": -5.9, "upper_mark_eV": -2.1}, "Zn 3d": {"electrons_per_atom": 10.0, "centre_eV": -7.55, "lower_mark_eV": -7.9, "upper_mark_eV": -6.8}, "Al 3p": {"electrons_per_atom": 2.5, "centre_eV": -4.38, "lower_mark_eV": -8.1, "upper_mark_eV": -1.0}}, "states_at_the_fermi_level_per_eV_per_atom": 0.41, "mean_states_per_eV_per_atom_in_ranges_from_the_fermi_level": {"−1.5 to 0 eV": 0.46, "−0.3 to 0 eV": 0.47, "0 to 0.3 eV": 0.35, "0 to 1.5 eV": 0.29}, "shares_at_the_fermi_level_percent": {"Ni 3d": 35, "Al 3p": 19, "Pd 4d": 15, "Zn 3d": 1, "the rest": 31}, "states_at_the_fermi_level_per_eV_per_atom_of_its_element": {"Ni 3d": 0.57, "Pd 4d": 0.25, "Zn 3d": 0.009, "Al 3p": 0.3}}, "structure": {"cell": {"a": 2.914, "c": 6.059}, "sites": [["Ni", "1a", 0, 0, 0], ["Pd", "1a", 0, 0, 0.486], ["Zn", "1b", 0.5, 0.5, 0.7649], ["Al", "1b", 0.5, 0.5, 0.2237]], "relaxed_in": "r²SCAN", "starting_structure": "a calculated one from the Alexandria database"}, "ground_state": {"method": "r²SCAN", "program": "our DFT code", "energy_above_hull_meV_per_atom": 35, "magnetic_order": "none"}, "notes_on_the_results": {"notes": ["Within 1.5 eV of the Fermi level the density of states, per eV and atom and averaged over about 0.1 eV, is highest (1.49) at the lower end of that range. Within 1.5 eV of the Fermi level it is lowest (0.19) at −0.90 eV."]}, "run_times": {"this_property": ["Our DFT code, r²SCAN single point with density of states (4 atoms, 864 k-points, 5,324-point k-mesh for the density of states): 36 s on 4 vCPUs (AMD EPYC)."]}}